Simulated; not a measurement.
{"what": "Decomposition of Ru(cod)(CO)3 in the gas", "formula": "RuC11H12O3", "abbreviations": {"cod": "1,5-cyclooctadiene, C8H12"}, "about": "The first step by which one uncharged molecule falls into two, in the gas, which competes with atomic layer deposition. Routes of several steps, chains of radicals, reactions between molecules and those on surfaces weren't searched, and any of them can be far faster. The molecule is a precursor, a co-reactant or a possible by-product of a cycle that deposits a conductor, and may never have been made. Formulas show which atoms are joined, and no multiple bonds.", "method": {"program": "The DFT code, in Gaussian basis sets, with all electrons and scalar relativity (X2C), but for the values that are marked as in plane waves.", "search": "The learned potential OrbMol-v2 searched each species' shapes, conformers and spins. It also ranked the breaking of every bond outside a ring, and the usual eliminations, in which an atom or group moves through a ring of up to six to another that then leaves. It sought the saddles of up to six with low products. DFT followed the loss of each ligand from a metal, and what the potential found likeliest of the rest. Retro-ene steps, those that break two bonds of a ring, and most within one alkyl group weren't searched.", "structures": "The lowest few forms of each low spin, and the saddles, were relaxed in PBE0-D3(BJ), which also gave the harmonic vibrations. That used x2c-TZVPPall on C and H, and the energies' basis on other atoms.", "energies": "Single points on those structures, each with a search for lower electronic states, in x2c-TZVPPall (quadruple zeta from K on) with added diffuse functions, and with no counterpoise correction. Open shells are unrestricted, and so is a singlet where that lowers it. Each species has the spin that is lowest in ωB97M-V, which is the main method, and a saddle has the molecule's. ωB97M(2) is a double hybrid, which can fail badly for a partly filled d shell.", "CCSD(T)": "On restricted Hartree–Fock orbitals, in x2c-TZVPPall, plus MP2's change on going to x2c-QZVPPall with added diffuse functions. Hf to Hg instead have cc-pwCVTZ-PP and cc-pwCVQZ-PP, with core potentials. The valence is correlated, with any shells just under it. It isn't extrapolated to a complete basis.", "plane_waves": "Four functionals that are used on metals' surfaces are shown for comparison, and enter no rate. They are PAW single points on the same structures and spins, with 10 Å or more between periodic images, and cutoffs centred on 510 or 570 eV. RPBE has no dispersion, and optB88-vdW is close kin to rev-vdW-DF2, so their agreement shows little.", "thermal_terms": "An ideal gas of rigid rotors with unscaled harmonic vibrations, in one conformer. The entropy of modes under about 100 cm⁻¹ is damped by Grimme's formula. All the methods share these terms, and the spin–orbit shift.", "charges_and_bond_orders": "Intrinsic charges come from the DFT code's own form of intrinsic atomic orbitals, and bond orders are Wiberg–Mayer indices in similar orbitals.", "rates": "A channel with a saddle has transition-state theory's rate, with no tunnelling. One without is a rough ceiling, as no path was calculated: the equilibrium constant, times the rate at which its products would rejoin at every collision of hard spheres 5 Å across. That ceiling and kT/h cap every channel. A barrier to rejoining, a change of spin or the need to line up can make the real rate lower by powers of ten. Each is then slowed to 100 Pa of N2 by Lindemann and Hinshelwood's formula, with strong collisions and harmonic states. They're forward rates alone, and an error of 10 kJ/mol changes one 8-fold at 300 °C. The shared entropies' error can be tenfold too, and isn't in the spread."}, "check_against_measurements": "On 25 measured binding enthalpies of neutral ligands (mostly CO on transition metals, and amines and ethers on group 13), ωB97M-V is off by a mean of 13 kJ/mol (12%), and misses the marks that were set beforehand. Against 5 measured rates of silanes' and aluminium alkyls' eliminations at high pressure, the rates were off by a mean factor of 18.1 in ωB97M-V, 19.8 in PBE0-D3(BJ) and 86.0 in r²SCAN-D4. As free-energy barriers, in ωB97M-V, 8 differences between them of over 0.2 eV (0.68 on average) were 29% off, and 100% had the right sign. So ωB97M-V missed our pass mark (tenfold, with differences under 50% off and 85% right in sign). No transition metal's rate was checked, nor the slowing at low pressure.", "searched": {"starts_of_the_molecule": 34, "channels_ranked_by_the_learned_potential": 6, "saddles_sought": 0, "saddles_that_it_found": 0}, "doubts": ["A cyclic diene can pass its hydrogens to the metal and on to another ligand, or lose them as H2, in several steps, which the total lacks."], "channels": [{"reaction": "Ru(cod)(CO)3 → Ru(cod)(CO)2 + CO", "how": "a ligand leaves the metal", "products_less_the_molecule": {"enthalpy_at_298_K_kJ_per_mol": {"ωB97M-V": 135.1, "PBE0-D3(BJ)": 150.1, "r²SCAN-D4": 150.0, "ωB97M(2)": 144.5, "CCSD(T)": 133.0}, "agreement": "They agree on its sign, and span 17 kJ/mol, or 13% of ωB97M-V's.", "the_same_in_plane_waves": {"rev-vdW-DF2": 143.8, "r²SCAN+rVV10": 153.9, "optB88-vdW": 137.7, "RPBE": 109.3}, "spin–orbit_shift_within_those_kJ_per_mol (self-consistent two-component PBE0's)": -0.1, "PBE0-D3(BJ)_entropy_at_298_K_and_1_bar_J_per_mol_K": 157}, "ceiling_on_the_forward_rate_at_300_°C": {"log10_per_s_in_100_Pa_of_N2": {"ωB97M-V": 5.7, "PBE0-D3(BJ)": 4.5, "r²SCAN-D4": 4.5, "ωB97M(2)": 5.0, "CCSD(T)": 5.8}, "in_ωB97M-V": {"at_high_pressure": {"log10_per_s": 5.9, "Arrhenius_energy_kJ_per_mol": 134, "log10_of_the_prefactor_per_s": 18.0}, "log10_of_the_share_of_10_Pa_of_this_reactant_that_this_step_alone_would_split_at_equilibrium": -0.2}}}, {"reaction": "Ru(cod)(CO)3 → Ru(CO)3 + cod", "how": "a ligand leaves the metal", "products_less_the_molecule": {"enthalpy_at_298_K_kJ_per_mol": {"ωB97M-V": 243.1, "PBE0-D3(BJ)": 242.7, "r²SCAN-D4": 244.7, "ωB97M(2)": 277.0, "CCSD(T)": 256.5}, "agreement": "They agree on its sign, and span 34 kJ/mol, or 14% of ωB97M-V's.", "the_same_in_plane_waves": {"rev-vdW-DF2": 239.4, "r²SCAN+rVV10": 256.9, "optB88-vdW": 229.9, "RPBE": 151.7}, "spin–orbit_shift_within_those_kJ_per_mol (self-consistent two-component PBE0's)": -0.1, "PBE0-D3(BJ)_entropy_at_298_K_and_1_bar_J_per_mol_K": 208}, "ceiling_on_the_forward_rate_at_300_°C": {"log10_per_s_in_100_Pa_of_N2": {"ωB97M-V": -1.5, "PBE0-D3(BJ)": -1.5, "r²SCAN-D4": -1.7, "ωB97M(2)": -4.6, "CCSD(T)": -2.8}, "in_ωB97M-V": {"at_high_pressure": {"log10_per_s": -1.5, "Arrhenius_energy_kJ_per_mol": 241, "log10_of_the_prefactor_per_s": 20.5}, "log10_of_the_share_of_10_Pa_of_this_reactant_that_this_step_alone_would_split_at_equilibrium": -3.6}}}], "these_channels_together": {"conditions": "10 Pa of the vapour in 100 Pa of N2. In ωB97M-V at 300 °C the fastest is Ru(cod)(CO)3 → Ru(cod)(CO)2 + CO, which has only a ceiling. It's for single molecules, with no oligomer counted.", "fastest_of_them_at_300_°C": "the same in every method", "log10_of_the_ceiling_on_the_forward_rate_per_s": {"100 °C": {"ωB97M-V": -0.7, "PBE0-D3(BJ)": -2.8, "r²SCAN-D4": -2.8, "ωB97M(2)": -2.0, "CCSD(T)": -0.4}, "200 °C": {"ωB97M-V": 3.3, "PBE0-D3(BJ)": 1.6, "r²SCAN-D4": 1.6, "ωB97M(2)": 2.2, "CCSD(T)": 3.5}, "300 °C": {"ωB97M-V": 5.7, "PBE0-D3(BJ)": 4.5, "r²SCAN-D4": 4.5, "ωB97M(2)": 5.0, "CCSD(T)": 5.8}, "400 °C": {"ωB97M-V": 6.6, "PBE0-D3(BJ)": 6.2, "r²SCAN-D4": 6.2, "ωB97M(2)": 6.4, "CCSD(T)": 6.6}}, "spread_across_methods_in_powers_of_ten": {"100 °C": 2.4, "200 °C": 1.9, "300 °C": 1.4, "400 °C": 0.4}, "°C_at_which_the_ceiling_on_the_forward_rate_reaches_0.01_per_s": {"ωB97M-V": 75, "PBE0-D3(BJ)": 115, "r²SCAN-D4": 115, "ωB97M(2)": 100, "CCSD(T)": 70}, "°C_at_which_Ru(cod)(CO)3 → Ru(cod)(CO)2 + CO_alone_would_split_1%_of_10_Pa_of_its_reactant_at_equilibrium": {"ωB97M-V": 160, "PBE0-D3(BJ)": 210, "r²SCAN-D4": 205, "ωB97M(2)": 190, "CCSD(T)": 155}}, "species": [{"species": "Ru(cod)(CO)3", "spin_in_ωB97M-V": "singlet", "spins_relaxed_in_DFT": ["singlet"], "in_PBE0-D3(BJ)": {"ligands": [{"ligand": "cod", "count": 1, "distances_Å": {"Ru–C": [2.214, 2.219, 2.29, 2.299]}, "summed_bond_order": 1.41, "intrinsic_charge_e": -0.28}, {"ligand": "CO", "count": 1, "distances_Å": {"Ru–C": [1.906]}, "summed_bond_order": 0.91, "intrinsic_charge_e": -0.15}, {"ligand": "CO", "count": 1, "distances_Å": {"Ru–C": [1.927]}, "summed_bond_order": 0.76, "intrinsic_charge_e": -0.12}, {"ligand": "CO", "count": 1, "distances_Å": {"Ru–C": [1.879]}, "summed_bond_order": 0.98, "intrinsic_charge_e": -0.07}], "centre's_charge_e": {"intrinsic": 0.62, "Bader": 0.71}, "dipole_moment_D": 3.56, "highest_filled_level_eV": -5.94, "orbital_gap_eV": 5.27, "zero_point_energy_kJ_per_mol": 548.2, "entropy_at_298_K_J_per_mol_K": 506, "atoms_Å": "Ru 0.000 0.000 0.000; C -1.119 -1.943 0.463; H -0.562 -2.746 -0.006; C -1.938 -1.182 -0.359; H -1.938 -1.444 -1.410; C -3.176 -0.462 0.130; H -3.948 -0.543 -0.638; H -3.566 -0.990 1.002; C -2.923 1.002 0.452; H -3.030 1.589 -0.462; H -3.679 1.385 1.153; C -1.540 1.251 0.993; H -1.263 2.301 0.970; C -0.886 0.467 1.975; H -0.162 0.995 2.585; C -1.533 -0.724 2.659; H -1.147 -0.791 3.678; H -2.604 -0.538 2.766; C -1.285 -2.059 1.955; H -2.092 -2.770 2.175; H -0.374 -2.507 2.357; C 0.144 -0.145 -1.895; O 0.235 -0.271 -3.028; C 1.462 -1.043 0.698; O 2.336 -1.634 1.130; C 0.926 1.632 -0.095; O 1.470 2.635 -0.125"}}, {"species": "Ru(cod)(CO)2", "spin_in_ωB97M-V": "singlet", "spins_relaxed_in_DFT": ["singlet", "triplet"], "in_PBE0-D3(BJ)": {"ligands": [{"ligand": "cod", "count": 1, "distances_Å": {"Ru–C": [2.17, 2.209, 2.275, 2.341]}, "summed_bond_order": 1.52, "intrinsic_charge_e": -0.16}, {"ligand": "CO", "count": 1, "distances_Å": {"Ru–C": [1.884]}, "summed_bond_order": 1.08, "intrinsic_charge_e": -0.13}, {"ligand": "CO", "count": 1, "distances_Å": {"Ru–C": [1.864]}, "summed_bond_order": 1.1, "intrinsic_charge_e": -0.06}], "centre's_charge_e": {"intrinsic": 0.35, "Bader": 0.58}, "atoms_Å": "Ru 0.000 0.000 0.000; C 1.366 1.321 1.250; H 2.247 1.343 0.611; C 1.183 0.196 2.010; H 1.927 -0.588 1.923; C 0.241 0.081 3.177; H 0.146 1.052 3.662; H 0.685 -0.588 3.918; C -1.134 -0.461 2.779; H -1.869 -0.216 3.557; H -1.087 -1.552 2.734; C -1.620 0.024 1.443; H -2.445 -0.566 1.055; C -1.488 1.332 0.945; H -2.204 1.622 0.181; C -0.855 2.483 1.694; H -1.034 2.385 2.766; H -1.351 3.410 1.400; C 0.644 2.629 1.406; H 0.768 3.185 0.474; H 1.132 3.234 2.181; C 1.195 -1.402 -0.396; O 1.873 -2.317 -0.538; C -1.196 -0.705 -1.244; O -1.957 -1.140 -1.980"}}, {"species": "CO", "spin_in_ωB97M-V": "singlet", "in_PBE0-D3(BJ)": {"bond_lengths_Å": {"C–O": [1.12]}, "atoms_Å": "C 0.000 0.000 0.000; O -1.112 0.001 -0.160"}}, {"species": "Ru(CO)3", "spin_in_ωB97M-V": "singlet", "spins_relaxed_in_DFT": ["singlet", "triplet"], "other_low_spins'_electronic_energies_over_it_kJ_per_mol": {"triplet": {"ωB97M-V": 30.9, "PBE0-D3(BJ)": 32.8, "r²SCAN-D4": 33.7, "ωB97M(2)": 53.0}}, "in_PBE0-D3(BJ)": {"ligands": [{"ligand": "CO", "count": 1, "distances_Å": {"Ru–C": [1.799]}, "summed_bond_order": 1.38, "intrinsic_charge_e": 0.01}, {"ligand": "CO", "count": 2, "distances_Å": {"Ru–C": [1.917]}, "summed_bond_order": 0.94, "intrinsic_charge_e": -0.09}], "centre's_charge_e": {"intrinsic": 0.17, "Bader": 0.53}, "atoms_Å": "Ru 0.000 0.000 0.000; C 1.602 0.596 0.563; O 2.620 0.991 0.909; C 0.914 -1.406 -0.930; O 1.481 -2.322 -1.303; C -0.750 0.625 1.651; O -1.107 0.837 2.713"}}, {"species": "cod", "spin_in_ωB97M-V": "singlet", "in_PBE0-D3(BJ)": {"bond_lengths_Å": {"C–H": [1.09, 1.1], "C–C": [1.33, 1.5, 1.53]}, "atoms_Å": "C 0.000 0.000 0.000; H 0.542 -0.604 -0.724; C 0.739 0.800 0.763; H 1.810 0.787 0.573; C 0.301 1.754 1.836; H -0.476 1.320 2.462; H 1.148 1.934 2.502; C -0.153 3.109 1.292; H 0.690 3.571 0.765; H -0.362 3.780 2.135; C -1.325 3.129 0.363; H -1.431 4.064 -0.181; C -2.238 2.197 0.105; H -2.987 2.454 -0.639; C -2.364 0.813 0.674; H -3.401 0.489 0.560; H -2.170 0.803 1.745; C -1.480 -0.214 -0.034; H -1.699 -1.211 0.370; H -1.780 -0.263 -1.087"}}], "relaxed_again_in_plane_waves": {"method": "From the same search, relaxed in rev-vdW-DF2 with the spin held, and with vibrations by finite differences. Its entropy is harmonic, at 1 bar, with softer modes raised to 50 cm⁻¹.", "species": [{"species": "Ru(cod)(CO)3", "in_rev-vdW-DF2": {"spin": "singlet", "entropy_at_298_K_J_per_mol_K": 523, "wavenumbers_cm⁻¹_(imaginary_as_negative)": "-11 60 80 83 84 95 156 175 221 245 280 298 348 358 380 415 437 444 464 468 470 504 512 553 565 581 680 687 769 796 825 835 851 859 874 957 966 989 1002 1006 1059 1084 1150 1174 1177 1206 1228 1245 1288 1293 1321 1326 1357 1368 1415 1426 1436 1441 1468 1495 1955 1966 2023 2877 2890 2942 2956 2963 2968 2986 2992 3023 3046 3047 3068"}}]}, "run_times": ["search over shapes, conformers and spins, with the learned potential OrbMol-v2, 2 runs (25 to 27 atoms): 134 to 165 s each on 16 vCPUs (AMD EPYC, Intel Xeon).", "rev-vdW-DF2 relaxations and vibrations in plane waves, in the DFT code (27 atoms): 1,175 s on 16 vCPUs (AMD EPYC).", "single points in four functionals in plane waves, in the DFT code, 3 runs (25 to 27 atoms): 86 to 97 s each on 16 vCPUs (AMD EPYC).", "PBE0-D3(BJ) relaxations and vibrations, in the DFT code, 2 runs (25 to 27 atoms): 410 to 907 s each on 16 vCPUs (AMD EPYC).", "single points in four functionals, with PBE0's charges and bond orders, in the DFT code, 2 runs (25 to 27 atoms): 207 to 263 s each on 16 vCPUs (AMD EPYC).", "survey of the ways to fall apart, with the learned potential OrbMol-v2 (27 atoms): 109 s on 16 vCPUs (AMD EPYC).", "PBE0 single points without and with spin–orbit coupling, in the DFT code, 3 runs (20 to 27 atoms): 6 to 42 s each on 8 vCPUs (AMD EPYC).", "CCSD(T) in a triple-zeta basis, and MP2 in a quadruple-zeta one, in the DFT code, 2 runs (25 to 27 atoms): 55 to 89 s each on one H200.", "search over shapes, conformers and spins, with the learned potential OrbMol-v2, 3 runs (2 to 20 atoms): 9 to 55 s each on 4 vCPUs (AMD EPYC, Intel Xeon).", "PBE0-D3(BJ) relaxations and vibrations, in the DFT code, 2 runs (2 to 7 atoms): 9 to 2,728 s each on 4 vCPUs (AMD EPYC).", "single points in four functionals, with PBE0's charges and bond orders, in the DFT code, 3 runs (2 to 7 atoms): 7 to 179 s each on 4 vCPUs (AMD EPYC).", "PBE0 single points without and with spin–orbit coupling, in the DFT code, 2 runs (2 to 7 atoms): 4 to 14 s each on 4 vCPUs (AMD EPYC).", "CCSD(T) in a triple-zeta basis, and MP2 in a quadruple-zeta one, in the DFT code (2 atoms): 4 s on 4 vCPUs (AMD EPYC).", "single points in four functionals in plane waves, in the DFT code, 3 runs (2 to 20 atoms): 57 to 108 s each on 8 vCPUs (AMD EPYC).", "CCSD(T) in a triple-zeta basis, and MP2 in a quadruple-zeta one, in the DFT code, 2 runs (7 to 20 atoms): 66 to 229 s each on 16 vCPUs (AMD EPYC).", "PBE0-D3(BJ) relaxations and vibrations, in the DFT code (20 atoms): 38 s on 8 vCPUs (AMD EPYC).", "single points in four functionals, with PBE0's charges and bond orders, in the DFT code (20 atoms): 87 s on 8 vCPUs (AMD EPYC)."]}